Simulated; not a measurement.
{"formula": "Sr11Bi10", "space_group": "I4/mmm", "property": "orbital make-up of the electronic states", "method": {"name": "r²SCAN+rVV10, with Löwdin's projections of the states", "program": "our DFT code", "known_error": "In our tests on 61 crystals, our DFT code and VASP agreed within 0.05 eV on a centre and 1 point on a share nine times in ten, but another choice of orbitals often changes a share by 10 to 60% of itself, and typically moves a centre by 0.1 eV, or by 0.3 for an early metal's d and 0.7 for a metal's p."}, "notes": ["Our DFT code projects the states on free atoms' orbitals, made orthogonal by Löwdin's method, and our own script averages over energy, so counts and shares are approximate.", "A shell's centre is the mean energy of the middle 80% of its filled states, over all its element's atoms, and its marks are the means around their 10% and 90% points. Its count includes its share of the bonds, so a formally empty shell has one too.", "Energies are from the Fermi level, and states are counted down to −17 eV. A shell may have gaps between its marks, so its centre is a mean and needn't be a level. Weight in a distant band can pull a mark far out, and the centre too.", "Densities of states are of both spins, and are converged to about 5%, except beside narrow peaks and in dips. Those at the Fermi level are averaged over about 0.1 eV, so beside a steep edge they take in its tail.", "The rest of the states lies in shells that aren't named, such as most elements' outer s, or in no orbital, as between the atoms. Most metals' empty p shells aren't projected on, so their neighbours' counts and shares take in part of that weight.", "The empty d shell of Sr is projected on for the shares, and not for the counts.", "The d shell of Sr is wide enough to take in part of the neighbours' states, so its weight at the Fermi level can be too high.", "These states are calculated without spin–orbit coupling, which would split Bi 6p."], "caution": "The crystal's structure or ground state is in some doubt; see the notes after the results.", "structure": {"cell": {"a": 12.833, "c": 18.338}, "sites": [["Sr", "4e", 0, 0, 0.3377], ["Sr", "8h", 0.1657, 0.1657, 0], ["Sr", "16n", 0, 0.2511, 0.1896], ["Sr", "16n", 0, 0.3392, 0.3966], ["Bi", "4d", 0, 0.5, 0.25], ["Bi", "4e", 0, 0, 0.1267], ["Bi", "8h", 0.3759, 0.3759, 0], ["Bi", "8i", 0.3489, 0, 0], ["Bi", "16m", 0.2068, 0.2068, 0.3254]], "relaxed_in": "r²SCAN+rVV10", "starting_structure": "a calculated one from the Materials Project"}, "values": {"filled_shells": {"Bi 6s": {"electrons_per_atom": 1.8, "centre_eV": -10.28, "lower_mark_eV": -11.4, "upper_mark_eV": -8.6}, "Bi 6p": {"electrons_per_atom": 4.4, "centre_eV": -1.74, "lower_mark_eV": -3.3, "upper_mark_eV": -0.7}}, "states_at_the_fermi_level_per_eV_per_atom": 0.23, "mean_states_per_eV_per_atom_in_ranges_from_the_fermi_level": {"−1.5 to 0 eV": 0.77, "−0.3 to 0 eV": 0.4, "0 to 0.3 eV": 0.19, "0 to 1.5 eV": 0.19}, "shares_at_the_fermi_level_percent": {"Bi 6p": 69, "Sr 4d": 23, "Bi 6s": 4, "the rest": 5}, "states_at_the_fermi_level_per_eV_per_atom_of_its_element": {"Sr 4d": 0.1, "Bi 6s": 0.018, "Bi 6p": 0.34}}, "ground_state": {"method": "r²SCAN+rVV10", "program": "our DFT code", "energy_above_hull_meV_per_atom": 0, "magnetic_order": "ferromagnetic", "kind_of_order_is_decided_in_this_method": false}, "notes_on_the_results": {"notes": ["Within 1.5 eV of the Fermi level the density of states, per eV and atom and averaged over about 0.1 eV, is highest (1.32) at −1.35 eV. It stays above half of that from −1.83 to −0.73 eV, which reaches beyond those 1.5 eV. Within 1.5 eV of the Fermi level it is lowest (0.12) at +0.70 eV.", "The remaining notes are on the crystal's structure and ground state.", "The magnetic order is undecided, since a rougher run with opposed spins, which are slight within the atomic spheres, ended near or below parallel spins and wasn't followed up. DFT often gives a metal weak moments that the real one lacks, so this one's may not be real.", "The moments vanish in a run with spin–orbit coupling, so the magnetic order that is given may exist only without it."]}, "run_times": {"this_property": ["Our DFT code, r²SCAN+rVV10 single point with density of states, 2 runs (42 atoms, 4×4×4 k-mesh, 7×7×7 k-mesh for the density of states, spin-polarised): 14 min each on 16 vCPUs (AMD EPYC).", "Of these, the runs added for the analysis of the shells (methods run: r²SCAN+rVV10) used 3.9 vCPU-hours.", "Of these, the runs added for the analysis of the Fermi level (methods run: r²SCAN+rVV10) used 3.7 vCPU-hours.", "A calculation may also rest on runs that weren't added for it."]}}